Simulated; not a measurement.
{"formula": "Nd5Tc2O12", "space_group": "C2/m", "property": "effective masses", "method": {"name": "r²SCAN without spin–orbit coupling or phonons, as the bare bands' conductivity masses, averaged over each edge's carriers at 300 K", "program": "Our DFT code and BoltzTraP2 26.3.1"}, "notes": ["A carrier's mass is the harmonic mean over directions.", "The distance to the next band is the least at one k-point, among the states within 0.1 eV of the edge.", "The masses are averaged over magnetic domains.", "Real 4f levels, which are left out, can lie within the gap, and then take the place of a band edge.", "The moments are held in their order, which a real crystal may have lost at 300 K. Another order, even of nearly the same energy, can halve or double a heavy mass.", "The remaining notes are on the crystal's structure and ground state.", "Nd is calculated as trivalent, with its 4f electrons held in the core, so their moment and levels are left out. Its PAW file is pslibrary's, regenerated with an added f projector that was set by agreement with VASP.", "r²SCAN can choose the wrong magnetic order, or give one to a crystal that really has none."], "caution": "Some of these results are doubtful; see the notes after them.", "structure": {"cell": {"a": 12.816, "b": 5.821, "c": 7.74, "beta": 107.72}, "sites": [["Nd", "2a", 0, 0, 0], ["Nd", "4i", 0.3071, 0, 0.1443], ["Nd", "4i", 0.3121, 0, 0.6683], ["Tc", "4h", 0, 0.2222, 0.5], ["O", "4i", 0.0008, 0, 0.6936], ["O", "4i", 0.4992, 0, 0.3329], ["O", "8j", 0.1551, 0.2514, 0.0772], ["O", "8j", 0.1588, 0.2493, 0.5784]], "relaxed_in": "r²SCAN", "starting_structure": "a calculated one from the Open Quantum Materials Database"}, "values": {"electron_mass_mₑ": 19, "electron_masses_by_direction_mₑ": {"at 5° from a": 14, "along b": 15, "at 5° from the normal to the ab plane": 44}, "electron_density_of_states_mass_mₑ": 7.7, "effective_density_of_conduction_states_at_300_K_per_cm3": 5.4e+20, "distance_to_the_next_conduction_band_of_its_spin_eV": 1.0, "hole_mass_mₑ": 9.4, "hole_masses_by_direction_mₑ": {"at 7° from a": 4.8, "at 7° from the normal to the ab plane": 18, "along b": 19}, "hole_density_of_states_mass_mₑ": 7.9, "effective_density_of_valence_states_at_300_K_per_cm3": 5.6e+20, "distance_to_the_next_valence_band_of_its_spin_eV": 0.0}, "ground_state": {"method": "r²SCAN", "program": "our DFT code", "energy_above_hull_meV_per_atom": 0, "magnetic_order_without_4f_moments": "antiferromagnetic"}, "notes_on_the_results": {"notes": ["The gap of these bands, 0.20 eV, is well under HSE06's, 1.17, but HSE06 can overstate the gaps of such compounds, so either may be the nearer.", "The real crystal may be a metal, without these band edges.", "The magnetic cell is twice as large as the crystal's primitive cell. That folds the bands, so the next band can be the same one, brought from another wavevector.", "The remaining notes are on the crystal's structure and ground state.", "Without a U, the gap in r²SCAN of a compound with moments on an open d shell can be several times too narrow."], "on_the_method": {"known_error": "We have no test on magnets or on bands as narrow as its electrons' and holes', whose masses depend strongly on the functional, and whose real carriers often hop as small polarons."}}, "run_times": {"this_property": ["Our DFT code, r²SCAN single point with band energies, 5 runs (38 atoms, 80 k-points, spin-polarised): from 96 s (bands at 41 k-points) to 6.2 min (bands at 320 k-points) on 16 vCPUs (Intel Xeon), summing to 18 min.", "BoltzTraP2, band interpolation and Boltzmann transport (38 atoms, 8 bands, 342 irreducible k-points): 8 s on 4 vCPUs (AMD EPYC).", "Together these used 4.9 vCPU-hours."]}}